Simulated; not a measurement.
{"formula": "MoCoNi6", "space_group": "Amm2", "property": "plasma frequency and Fermi velocity", "method": {"name": "r²SCAN", "program": "The DFT code and BoltzTraP2 26.3.1", "known_error": "In our tests on 28 metals, its plasma frequencies missed the measured ones by 13% in the median and were mostly too high, most of all in the magnets Fe and FeSn, at 1.7 and 2.6 times the measured."}, "notes": ["BoltzTraP2 interpolated the bands from 910 irreducible k-points. The sums over the Fermi surface are at 300 K, without spin–orbit coupling. The plasma frequency is Drude's, unscreened. All electrons are taken to have one mean free path λ, which isn't calculated. Correlations that make electrons heavier are left out.", "These are the figures of the magnetic order that is given, and can change much with that order.", "The remaining notes are on the crystal's structure and ground state.", "r²SCAN puts the magnetic metals Cr, Fe and Co too low in energy beside many of their compounds, so one that has been made can seem unstable, most of all where that element is among its competing phases.", "r²SCAN can give a metal moments that are too large, or that the real one lacks, and can choose the wrong order."], "structure": {"cell": {"a": 3.494, "b": 7.166, "c": 7.077}, "sites": [["Mo", "2a", 0, 0, 0], ["Co", "2b", 0.5, 0, 0.255], ["Ni", "2a", 0, 0, 0.4988], ["Ni", "2b", 0.5, 0, 0.7483], ["Ni", "4d", 0, 0.2494, 0.25], ["Ni", "4e", 0.5, 0.2484, 0.5003]], "relaxed_in": "r²SCAN", "starting_structure": "a calculated one from the Alexandria database"}, "values": {"plasma_frequency_eV": 2.88, "rms_fermi_velocity_1e5_m_per_s": 2.04, "resistivity_times_mean_free_path_1e-16_ohm_m2": 14.1, "lowest_plasma_frequency_eV": 2.58, "highest_plasma_frequency_eV": 3.03, "resistivity_times_mean_free_path_along_best_axis_1e-16_ohm_m2": 13.2, "resistivity_times_mean_free_path_along_worst_axis_1e-16_ohm_m2": 16.1, "spin_polarisation_of_current_percent": -7}, "ground_state": {"method": "r²SCAN", "program": "dft", "energy_above_hull_meV_per_atom": 80, "magnetic_order": "ferromagnetic"}, "notes_on_the_results": {"notes": ["The plasma frequency is 3.03 eV along c, 3.01 along b and 2.58 along a, with a root mean square of 2.88.", "The resistivity times λ is 13.2 × 10⁻¹⁶ Ω m² along c, 13.4 along b and 16.1 along a, with a harmonic mean of 14.1.", "The mean plasma frequency is 1.97 eV for the majority spin and 2.11 eV for the minority spin, which add in squares. In these sums the two spins have 0.14 and 0.71 states per eV and atom, with root-mean-square velocities of 3.44 and 1.63 × 10⁵ m/s. With one relaxation time, the current's spin polarisation is 7%, in favour of the minority spin."]}, "run_times": {"this_property": ["r²SCAN single point with band energies, 6 runs (8 atoms, 1,008 k-points, spin-polarised): from 26 s (bands at 142 k-points) to 48 s (bands at 455 k-points) on 16 vCPUs (AMD EPYC), summing to 3.8 min.", "BoltzTraP2, band interpolation and Boltzmann transport, 3 runs (8 atoms, 18 bands): from 7 s (142 irreducible k-points) to 11 s (910 irreducible k-points) on 4 vCPUs (Intel Xeon), summing to 26 s.", "Together these used 62 vCPU-minutes."]}}